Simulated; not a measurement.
{"material": "amorphous SiO₂/largely crystalline HfO₂ with an oxide layer of 75% In and 25% V", "family": "dipole layers between amorphous silica and largely crystalline hafnia", "design": {"dopant": "In", "codopant": "V", "share": 25}, "added_cations_1e14_per_cm2": {"In": 5.44, "V": 1.81}, "method": "Learned potentials made this structure. NEP89 quenched the two films, and PET-MAD relaxed them, and then, with every mass set to 25 u, melted the middle of the stack at 5000 K, held it at 3200 K for 4.5 ps, cooled it to 1400 K in 9 ps and then to 100 K, and relaxed it. r²SCAN at 500 eV (PAW, Γ point, dipole correction) then relaxed it for up to 12 steps, towards 0.12 eV/Å. Atoms tagged 0 stayed where the potentials put them, and those tagged 2 moved as one body. The undoped stacks' and crystalline oxides' values were calculated beforehand in the DFT code, with the same PAW files. A threshold shift is the vacuum step of a blank, which is the same stack with a layer of HfO₂, less this stack's.", "check_against_measurements": "This method missed its check: for six elements, differences between mean shifts were 0.32 V off, where 0.25 was allowed and predicting no change gives 0.44. That supports a large change's direction, and not its size. The other quantities are unchecked. No measured shift was compared for In. No measured shift was compared for V.", "limits": "There is no silicon channel, gate metal or fixed charge, and the layer was put at the interface by hand. The potentials have no explicit long-range electrostatics. PET-MAD's energies favour large dipoles more than r²SCAN's do, so it probably exaggerates differences between layers. The slab's free faces can set its gap. The melt's height is fixed by an assumed volume for each oxide, which the added thickness mostly repeats.", "note": "This is one small glass. Its step scatters from glass to glass by 0.6 to 1.2 V, depending on the layer, so only the mean of many is a prediction. A state's shares are as the DFT code divides it among the atoms, and another division would give other shares.", "zero_of_the_shifts": "The blank only adds HfO₂ to HfO₂, which should shift nothing, yet its vacuum step lies 0.26 ± 0.05 V from that of the stack with no layer, for an unknown cause. So the zero of these shifts is unsure by about that much, and those from the blank were mostly more negative than the measured ones. This layer's mean shift is negative from the blank and positive from the stack with no layer, so the calculation doesn't show which way it moves a threshold.", "threshold_shift_of_all_cells_V": {"mean": -0.093, "standard_error": 0.066, "cells": 123, "mean_from_the_stack_with_no_layer": 0.174}, "r2SCAN": {"vacuum_step_hafnia_less_silica_eV": -0.864, "slab_gap_eV": 2.221, "highest_filled_state_shares": {"O": 0.94, "Si": 0.0, "Hf": 0.03, "In": 0.02, "V": 0.01}, "lowest_empty_state_shares": {"O": 0.26, "Si": 0.0, "Hf": 0.02, "In": 0.02, "V": 0.7}, "threshold_shift_V": -0.759, "largest_force_left_eV_per_angstrom": 0.075, "dopants": {"In": {"effective_coordination_number": 4.44, "oxygen_bond_angstrom": 2.112, "share_of_its_oxygens_on_Si": 0.42, "share_of_its_oxygens_on_Hf": 0.67}, "V": {"effective_coordination_number": 4.29, "oxygen_bond_angstrom": 1.741, "share_of_its_oxygens_on_Si": 0.12, "share_of_its_oxygens_on_Hf": 0.62}}, "Si_O_Si_bridges": 42, "oxygens_on_one_Si": 12, "O_O_bonds": 0}, "structure_from_the_learned_potentials": {"cell_angstrom": [10.5, 10.5, 29.0], "elements": "O Si O Si O O O Si Si Si Si O O O O O O O Si O O O O O O O O Si Si O O O Si Si Si Si O O O O O Si O Si Si O O Si O O O Si Si Si O O Si O O O O O O O O O O Si Si O O Si O O O O Hf O Hf O Hf O O O O O O O Hf O O O O Hf O Hf Hf Hf Hf Hf O O O O O O O O Hf Hf O O O O O O O O Hf Hf O O Hf O Hf O O Hf O Hf O Hf O O Hf O Hf O Hf Hf O Hf O O In O In O O V O In O O In V O O In O O In O O O O", "tags": "1110001101110111100011001101110100101100111100011110000000010000010000011221121111111212211212212211222212111121112221121222222221121121221211221111111111111111111111", "positions_angstrom": [[7.103, 4.687, 15.979], [1.047, 7.497, 14.915], [6.504, 2.521, 9.81], [8.991, 2.382, 6.281], [5.299, 9.043, 7.18], [9.316, 6.219, 5.195], [0.405, 4.093, 14.229], [1.574, 3.034, 14.515], [4.609, 7.704, 7.763], [1.918, 6.966, 12.171], [6.262, 2.73, 11.399], [1.627, 10.115, 9.873], [9.418, 9.768, 7.543], [2.354, 2.53, 13.148], [7.239, 5.445, 9.846], [10.152, 3.631, 11.357], [4.263, 5.164, 9.559], [3.86, 3.095, 8.069], [1.38, 1.75, 6.64], [6.755, 5.609, 5.188], [1.59, 6.571, 16.173], [4.663, 7.701, 9.383], [10.026, 8.776, 5.194], [5.055, 3.831, 5.929], [4.723, 2.931, 11.842], [4.713, 5.173, 17.552], [8.08, 2.36, 7.635], [4.512, 6.494, 10.45], [0.412, 4.714, 10.39], [0.834, 5.83, 11.63], [10.437, 7.407, 7.393], [7.084, 1.534, 12.166], [5.292, 5.45, 5.861], [2.692, 6.386, 6.212], [2.582, 0.796, 9.343], [8.342, 5.941, 8.821], [10.182, 10.202, 11.892], [9.812, 5.485, 9.478], [0.071, 2.704, 6.554], [8.96, 0.892, 5.577], [1.785, 4.313, 9.6], [3.503, 1.876, 12.167], [2.119, 6.951, 13.771], [0.597, 9.384, 10.836], [9.948, 10.167, 6.045], [8.339, 5.241, 7.38], [8.464, 3.611, 5.362], [7.542, 1.553, 8.948], [9.456, 1.073, 13.795], [4.199, 0.58, 12.798], [10.105, 7.252, 14.137], [4.161, 2.634, 6.547], [5.199, 0.071, 7.695], [8.218, 5.172, 5.761], [0.951, 0.298, 6.042], [2.693, 2.35, 5.875], [10.4, 7.28, 5.762], [2.547, 5.174, 7.305], [3.906, 0.121, 8.674], [10.207, 8.494, 9.854], [8.208, 7.57, 8.662], [5.4, 6.366, 7.228], [3.919, 6.022, 5.178], [6.625, 0.3, 8.403], [1.715, 1.569, 8.204], [2.84, 1.669, 10.679], [4.995, 1.237, 6.569], [9.597, 8.398, 8.393], [3.162, 4.442, 8.633], [3.12, 7.67, 7.106], [1.366, 6.71, 5.361], [7.085, 5.569, 11.458], [4.93, 6.773, 15.165], [1.815, 9.729, 23.818], [1.816, 6.231, 23.822], [3.519, 3.093, 18.889], [3.686, 6.763, 16.632], [1.814, 2.729, 23.818], [4.816, 9.866, 16.914], [5.299, 7.86, 17.763], [3.85, 2.866, 16.955], [2.697, 3.638, 15.556], [3.562, 0.952, 16.745], [5.331, 6.248, 20.141], [8.41, 2.229, 19.28], [4.22, 4.482, 21.808], [0.41, 8.346, 18.134], [9.47, 4.487, 21.807], [2.966, 7.98, 23.394], [5.597, 9.715, 20.229], [1.593, 0.96, 18.79], [9.474, 7.979, 21.809], [8.482, 10.076, 19.563], [2.962, 0.98, 23.391], [6.741, 0.982, 22.005], [5.301, 4.336, 19.369], [0.38, 9.729, 22.289], [5.631, 6.231, 22.293], [4.337, 8.007, 19.66], [9.493, 8.233, 19.689], [9.467, 0.986, 21.806], [1.495, 4.482, 22.004], [9.506, 9.733, 23.757], [9.504, 2.734, 23.758], [10.172, 4.67, 18.034], [9.508, 6.231, 23.764], [3.098, 8.736, 16.521], [10.428, 6.323, 20.141], [1.611, 9.812, 17.484], [9.184, 4.181, 19.598], [6.745, 4.483, 22.002], [5.611, 9.674, 15.138], [6.108, 2.326, 14.888], [8.045, 7.313, 18.771], [4.216, 0.981, 21.808], [7.067, 6.231, 23.821], [4.257, 9.732, 23.766], [0.819, 9.088, 15.227], [6.895, 0.787, 19.579], [8.212, 0.982, 23.39], [0.346, 9.747, 20.282], [4.257, 6.229, 23.762], [8.216, 7.98, 23.392], [1.5, 7.981, 22.002], [2.963, 4.479, 23.392], [7.064, 2.733, 23.819], [6.747, 7.98, 22.004], [5.627, 2.732, 22.292], [7.066, 9.73, 23.819], [10.122, 1.009, 19.519], [7.587, 9.2, 13.337], [5.628, 9.73, 22.293], [8.626, 2.405, 16.246], [7.252, 4.736, 18.913], [0.377, 2.732, 22.289], [0.189, 2.826, 20.223], [8.214, 4.482, 23.392], [1.491, 0.98, 22.002], [9.507, 9.475, 13.83], [0.379, 6.232, 22.292], [6.22, 0.37, 17.836], [6.9, 6.412, 17.482], [4.222, 7.987, 21.811], [4.254, 2.731, 23.761], [0.94, 6.242, 18.251], [1.367, 8.424, 11.862], [6.529, 7.83, 14.485], [7.011, 4.049, 11.98], [10.288, 0.578, 17.384], [9.722, 1.164, 15.801], [2.905, 6.902, 18.713], [3.314, 1.152, 19.858], [5.711, 2.493, 20.199], [0.87, 1.779, 15.337], [9.292, 1.69, 11.766], [6.951, 3.058, 16.147], [8.19, 6.27, 12.385], [5.701, 6.414, 11.555], [6.083, 0.481, 13.636], [3.25, 6.71, 11.386], [5.839, 2.913, 17.476], [9.811, 5.346, 13.171], [7.739, 7.275, 16.002], [8.863, 10.178, 15.598], [3.38, 9.7, 18.85], [8.788, 1.152, 9.863]]}, "structure_after_r2SCAN": {"cell_angstrom": [10.5, 10.5, 29.0], "elements": "O Si O Si O O O Si Si Si Si O O O O O O O Si O O O O O O O O Si Si O O O Si Si Si Si O O O O O Si O Si Si O O Si O O O Si Si Si O O Si O O O O O O O O O O Si Si O O Si O O O O Hf O Hf O Hf O O O O O O O Hf O O O O Hf O Hf Hf Hf Hf Hf O O O O O O O O Hf Hf O O O O O O O O Hf Hf O O Hf O Hf O O Hf O Hf O Hf O O Hf O Hf O Hf Hf O Hf O O In O In O O V O In O O In V O O In O O In O O O O", "tags": "1110001101110111100011001101110100101100111100011110000000010000010000011221121111111212211212212211222212111121112221121222222221121121221211221111111111111111111111", "positions_angstrom": [[7.093, 4.445, 15.637], [1.107, 7.422, 14.792], [6.5, 2.521, 9.77], [8.991, 2.382, 6.281], [5.299, 9.043, 7.18], [9.316, 6.219, 5.195], [0.381, 3.976, 14.106], [1.569, 2.951, 14.422], [4.609, 7.704, 7.763], [1.894, 6.973, 12.097], [6.263, 2.658, 11.366], [1.676, 10.042, 9.819], [9.418, 9.768, 7.543], [2.364, 2.413, 13.083], [7.245, 5.462, 9.867], [10.115, 3.649, 11.309], [4.276, 5.158, 9.542], [3.86, 3.095, 8.069], [1.38, 1.75, 6.64], [6.755, 5.609, 5.188], [1.575, 6.368, 15.95], [4.739, 7.705, 9.373], [10.026, 8.776, 5.194], [5.055, 3.831, 5.929], [4.732, 2.849, 11.819], [4.762, 4.95, 17.272], [8.08, 2.36, 7.635], [4.498, 6.498, 10.415], [0.408, 4.718, 10.361], [0.815, 5.826, 11.593], [10.437, 7.407, 7.393], [7.108, 1.452, 12.069], [5.292, 5.45, 5.861], [2.692, 6.386, 6.212], [2.578, 0.775, 9.321], [8.342, 5.941, 8.821], [10.208, 10.258, 11.792], [9.814, 5.501, 9.453], [0.071, 2.704, 6.554], [8.96, 0.892, 5.577], [1.785, 4.312, 9.588], [3.514, 1.783, 12.108], [2.218, 6.924, 13.664], [0.611, 9.388, 10.792], [9.948, 10.167, 6.045], [8.339, 5.241, 7.38], [8.464, 3.611, 5.362], [7.544, 1.548, 8.932], [9.48, 1.028, 13.714], [4.206, 0.443, 12.633], [10.177, 7.203, 13.98], [4.161, 2.634, 6.547], [5.199, 0.071, 7.695], [8.218, 5.172, 5.761], [0.951, 0.298, 6.042], [2.693, 2.35, 5.875], [10.4, 7.28, 5.762], [2.547, 5.174, 7.305], [3.906, 0.121, 8.674], [10.216, 8.468, 9.846], [8.208, 7.57, 8.662], [5.4, 6.366, 7.228], [3.919, 6.022, 5.178], [6.625, 0.3, 8.403], [1.715, 1.569, 8.204], [2.815, 1.666, 10.631], [4.995, 1.237, 6.569], [9.597, 8.398, 8.393], [3.162, 4.442, 8.633], [3.12, 7.67, 7.106], [1.366, 6.71, 5.361], [7.023, 5.506, 11.468], [5.029, 6.492, 14.891], [1.839, 9.504, 23.494], [1.84, 6.007, 23.498], [3.553, 2.853, 18.586], [3.727, 6.496, 16.302], [1.838, 2.504, 23.495], [4.851, 9.617, 16.592], [5.334, 7.626, 17.441], [3.888, 2.634, 16.675], [2.715, 3.599, 15.404], [3.618, 0.726, 16.411], [5.393, 6.03, 19.828], [8.435, 2.0, 18.982], [4.244, 4.257, 21.485], [0.442, 8.099, 17.841], [9.494, 4.262, 21.484], [2.99, 7.755, 23.07], [5.611, 9.503, 19.901], [1.637, 0.724, 18.486], [9.498, 7.754, 21.485], [8.503, 9.84, 19.276], [2.986, 0.755, 23.067], [6.765, 0.757, 21.681], [5.355, 4.119, 19.065], [0.404, 9.505, 21.965], [5.655, 6.006, 21.969], [4.384, 7.766, 19.341], [9.51, 8.013, 19.363], [9.491, 0.761, 21.482], [1.519, 4.257, 21.68], [9.53, 9.509, 23.433], [9.528, 2.509, 23.434], [10.199, 4.445, 17.715], [9.532, 6.006, 23.44], [3.138, 8.467, 16.202], [10.436, 6.075, 19.833], [1.641, 9.575, 17.196], [9.227, 3.961, 19.283], [6.769, 4.258, 21.679], [5.636, 9.343, 14.823], [6.128, 2.047, 14.678], [8.07, 7.097, 18.435], [4.24, 0.756, 21.484], [7.091, 6.006, 23.498], [4.281, 9.507, 23.442], [0.883, 9.015, 15.101], [6.933, 0.563, 19.238], [8.236, 0.757, 23.066], [0.387, 9.511, 19.961], [4.281, 6.004, 23.438], [8.24, 7.756, 23.069], [1.524, 7.756, 21.679], [2.987, 4.254, 23.069], [7.088, 2.508, 23.496], [6.771, 7.755, 21.68], [5.651, 2.508, 21.968], [7.09, 9.505, 23.495], [10.158, 0.787, 19.235], [7.666, 9.06, 13.074], [5.652, 9.505, 21.97], [8.659, 2.258, 16.116], [7.299, 4.518, 18.583], [0.401, 2.507, 21.966], [0.228, 2.612, 19.899], [8.238, 4.257, 23.068], [1.515, 0.756, 21.678], [9.53, 9.376, 13.664], [0.403, 6.007, 21.969], [6.27, 0.135, 17.489], [6.932, 6.192, 17.149], [4.246, 7.762, 21.488], [4.278, 2.506, 23.437], [1.0, 5.996, 17.999], [1.285, 8.43, 11.888], [6.631, 7.529, 14.126], [7.006, 3.979, 11.949], [10.291, 0.332, 17.144], [9.742, 1.038, 15.621], [2.961, 6.652, 18.421], [3.385, 0.905, 19.524], [5.727, 2.256, 19.88], [0.905, 1.694, 15.254], [9.303, 1.697, 11.716], [6.968, 2.831, 15.906], [8.054, 6.211, 12.489], [5.628, 6.34, 11.573], [6.118, 0.226, 13.416], [3.164, 6.808, 11.198], [5.864, 2.702, 17.233], [9.777, 5.291, 13.146], [7.824, 7.0, 15.67], [8.85, 10.019, 15.385], [3.435, 9.462, 18.505], [8.803, 1.152, 9.822]]}, "run_times": ["melt and quench of 2 cells with the learned potential PET-MAD, 64 runs (166 atoms): 2,128 to 5,548 s each on 4 vCPUs (AMD EPYC, Intel Xeon).", "r²SCAN relaxation, 127 runs (166 atoms): 118 to 1,987 s each on 16 vCPUs (AMD EPYC, Intel Xeon).", "HSE06 single point, 4 runs (166 atoms): 522 to 996 s each on 16 vCPUs (AMD EPYC, Intel Xeon)."]}